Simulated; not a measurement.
{"material": "amorphous Hf₉₂Zr₈ oxide", "family": "amorphous high-κ oxides", "design": {"base": "Hf", "second": "Zr", "second_percent": 8, "third": null, "third_percent": 0, "fourth": null, "fourth_percent": 0, "nitrogen": 0}, "nominal_atomic_percent": {"Hf": 30.67, "O": 66.67, "Zr": 2.67}, "method": "One cell of this glass, which learned potentials quenched from the melt and DFT then relaxed. One cell's values scatter about the glass's. Springs kept the hot anions from pairing. So fast a quench leaves more disorder than a real glass has, and the composition may really crystallise or unmix. VASP then calculated the cells in r²SCAN+rVV10 at one k-point, without spin. A cell counts as relaxed if no force is over 0.15 eV/Å. A learned potential proposes how the ions follow a strain or a field, and directions in which it slides are pinned. That can leave one cell's modulus a fifth too high. The moduli are Voigt's averages, an upper bound. Neighbours are counted within 1.32 times the cation's usual distance to its three nearest anions, and their means are over the cations. The mean bond length averages each kind of bond's median. The formation energy is from the elements' crystals and molecules, whose runs had their own cutoff and k-meshes, with no correction. The electrons' responses are plain r²SCAN's. The spectrum is of independent electrons on a finer mesh, with the empty bands raised by HSE06's shift. Tauc's line is fitted where α is 30,000 to 200,000 per cm, and no gap is given where it ends well below the cells' lowest transitions. The index is at 633 nm, from ε∞ in a finite field, with that spectrum's dispersion.", "check_against_measurements": {"summary": "Against measurements on dense films and bulk glasses of oxides and oxynitrides, this method's mean error, and its root-mean-square error in a change, were: density 1% low and 5% (45 cases); Young's modulus 18% low and 21% (29 cases); index 1% high and 3% (34 cases); dielectric constant κ 3% low and 37% (76 cases); Tauc gap 13% low and 23% (31 cases, and 1 with no value). Over amorphous materials of all sorts, they were 1% high and 2% for 50 bond lengths, and 1% high and 13% for 53 coordination numbers. No formation energy or thermal conductivity was compared.", "properties": {"density": {"bar": "met", "least_change_taken_as_resolved": "12%"}, "Young's modulus": {"bar": "missed, with an error in a change of 21% (23% among films), against a bar of 11% and 64% for predicting no change", "least_change_taken_as_resolved": "26%"}, "refractive index": {"bar": "missed, with an error in a change of 4.1% among films, against a bar of 3.5% and 19% for predicting no change", "least_change_taken_as_resolved": "7%"}, "dielectric constant κ": {"bar": "missed, with an error in a change of 37% (45% among films), against a bar of 15% and 90% for predicting no change", "least_change_taken_as_resolved": "57%"}, "Tauc gap": {"bar": "missed, with an error in a change of 23%, against a bar of 9% and 39% for predicting no change", "least_change_taken_as_resolved": "26%"}, "mean bond length": {"bar": "missed, with an error in a change of 2.7% among films, against a bar of 2% and 22% for predicting no change", "least_change_taken_as_resolved": "4%"}, "mean coordination number": {"bar": "missed, with an error in a change of 13% (15% among films), against a bar of 10% and 69% for predicting no change", "least_change_taken_as_resolved": "17%"}}}, "atoms_in_the_cell": {"Hf": 31, "O": 68, "Zr": 3}, "density_g_per_cm3": 9.245, "youngs_modulus_gpa": 148.687, "mean_coordination": 6.5, "mean_bond_length_angstrom": 2.111, "formation_energy_ev_per_atom": -3.738, "static_dielectric_constant": 21.17, "refractive_index": 2.115, "tauc_gap_ev": 5.411, "bulk_modulus_gpa": 136.429, "shear_modulus_gpa": 56.391, "electronic_dielectric_constant": 4.342, "hse06_gap_between_levels_at_gamma_ev": 5.29, "failures": [], "structure_from_the_learned_potential": {"cubic_cell_side_angstrom": 10.778, "positions_angstrom": {"Hf": [[5.115, 7.471, 7.045], [0.945, 3.065, 8.42], [5.51, 4.297, 9.796], [7.487, 5.798, 1.712], [0.068, 7.671, 6.362], [3.254, 2.646, 0.791], [6.152, 0.113, 5.834], [9.951, 5.968, 9.568], [10.744, 7.919, 2.878], [5.106, 5.858, 4.284], [7.031, 3.129, 3.808], [7.593, 5.087, 7.018], [1.94, 2.093, 3.911], [10.434, 4.696, 2.37], [9.047, 9.397, 0.326], [8.581, 2.905, 0.608], [1.3, 8.757, 9.964], [9.923, 2.659, 5.486], [3.14, 9.185, 4.77], [3.033, 10.349, 2.025], [8.718, 0.885, 8.671], [4.372, 3.502, 6.636], [7.893, 7.919, 4.85], [1.642, 5.037, 5.321], [7.861, 8.409, 8.191], [5.928, 0.798, 0.102], [5.783, 8.579, 2.241], [4.73, 7.844, 10.109], [2.539, 6.028, 8.618], [0.412, 1.153, 0.392], [8.018, 0.311, 2.848]], "O": [[9.024, 4.776, 8.362], [6.852, 7.163, 3.225], [8.466, 4.009, 2.517], [3.08, 5.556, 4.0], [0.534, 1.171, 5.073], [2.617, 7.233, 10.517], [4.432, 6.913, 2.438], [9.804, 8.504, 4.692], [1.77, 1.288, 1.997], [4.469, 7.704, 5.093], [4.686, 0.028, 9.546], [3.497, 7.884, 8.206], [9.244, 6.465, 2.696], [0.35, 3.713, 4.085], [6.108, 3.925, 7.873], [0.447, 6.515, 4.608], [5.517, 3.858, 5.002], [4.375, 1.079, 1.476], [7.831, 10.059, 9.501], [8.756, 7.664, 9.874], [9.781, 9.563, 7.341], [9.409, 5.114, 0.505], [6.353, 1.269, 4.233], [6.316, 7.217, 0.594], [1.401, 9.179, 5.855], [6.808, 6.598, 8.062], [1.014, 6.15, 2.008], [6.099, 4.736, 2.779], [10.563, 2.953, 1.375], [7.069, 4.404, 0.184], [4.83, 1.513, 6.839], [0.395, 3.915, 6.633], [3.868, 4.575, 0.45], [1.865, 2.253, 10.197], [4.33, 9.856, 6.415], [1.997, 1.504, 7.539], [10.036, 2.31, 9.729], [4.333, 9.145, 0.83], [6.845, 8.839, 6.371], [0.45, 7.401, 8.645], [0.933, 4.917, 9.425], [5.858, 8.656, 8.714], [7.084, 1.946, 1.804], [8.864, 1.731, 3.983], [9.264, 9.379, 2.378], [2.918, 4.012, 8.101], [7.446, 1.869, 9.914], [8.225, 3.806, 5.46], [2.922, 0.4, 4.153], [1.866, 8.862, 3.062], [4.566, 5.97, 9.259], [8.934, 7.044, 6.719], [7.099, 9.643, 4.02], [2.564, 3.634, 2.424], [6.938, 10.044, 1.243], [4.333, 5.615, 6.493], [1.858, 10.299, 0.358], [7.536, 0.74, 7.056], [10.376, 10.414, 9.887], [1.828, 9.955, 8.356], [9.237, 0.766, 1.092], [10.753, 8.245, 0.684], [4.51, 9.616, 3.312], [10.11, 1.659, 7.307], [4.857, 2.494, 10.229], [2.806, 3.241, 5.318], [6.763, 6.269, 5.507], [1.679, 6.366, 6.789]], "Zr": [[2.968, 5.702, 1.912], [0.587, 10.773, 6.879], [3.601, 0.224, 7.972]]}}, "structure_relaxed_by_dft": {"cubic_cell_side_angstrom": 10.739, "positions_angstrom": {"Hf": [[5.102, 7.443, 7.018], [0.935, 3.053, 8.395], [5.483, 4.28, 9.757], [7.46, 5.782, 1.695], [0.078, 7.634, 6.348], [3.241, 2.636, 0.773], [6.128, 0.082, 5.803], [9.933, 5.965, 9.568], [10.708, 7.896, 2.865], [5.08, 5.826, 4.247], [7.002, 3.111, 3.777], [7.582, 5.072, 6.989], [1.931, 2.104, 3.888], [10.399, 4.676, 2.384], [8.988, 9.348, 0.323], [8.553, 2.899, 0.606], [1.286, 8.717, 9.929], [9.894, 2.665, 5.469], [3.127, 9.135, 4.754], [3.031, 10.322, 2.033], [8.691, 0.874, 8.648], [4.374, 3.471, 6.618], [7.888, 7.855, 4.814], [1.681, 5.029, 5.317], [7.833, 8.4, 8.14], [5.91, 0.789, 0.096], [5.766, 8.552, 2.252], [4.713, 7.851, 10.072], [2.558, 5.991, 8.601], [0.408, 1.142, 0.402], [7.994, 0.313, 2.843]], "O": [[9.006, 4.783, 8.352], [6.811, 7.113, 3.213], [8.434, 4.0, 2.51], [3.068, 5.542, 3.949], [0.521, 1.169, 5.044], [2.612, 7.191, 10.51], [4.416, 6.905, 2.407], [9.791, 8.493, 4.684], [1.782, 1.302, 1.978], [4.455, 7.661, 5.061], [4.637, 10.716, 9.541], [3.469, 7.879, 8.211], [9.196, 6.45, 2.734], [0.366, 3.702, 4.083], [6.095, 3.916, 7.836], [0.456, 6.487, 4.598], [5.496, 3.834, 4.978], [4.368, 1.084, 1.473], [7.768, 10.031, 9.481], [8.705, 7.632, 9.819], [9.715, 9.537, 7.332], [9.367, 5.108, 0.531], [6.342, 1.245, 4.209], [6.312, 7.214, 0.587], [1.406, 9.142, 5.859], [6.789, 6.586, 8.011], [0.987, 6.14, 1.996], [6.062, 4.708, 2.744], [10.533, 2.947, 1.372], [7.042, 4.388, 0.178], [4.822, 1.478, 6.817], [0.41, 3.913, 6.614], [3.849, 4.561, 0.402], [1.863, 2.212, 10.142], [4.313, 9.787, 6.398], [1.983, 1.503, 7.487], [10.001, 2.297, 9.695], [4.318, 9.13, 0.853], [6.819, 8.791, 6.323], [0.43, 7.388, 8.603], [0.945, 4.9, 9.411], [5.843, 8.639, 8.661], [7.053, 1.946, 1.795], [8.839, 1.741, 3.962], [9.25, 9.348, 2.367], [2.932, 3.979, 8.092], [7.42, 1.87, 9.877], [8.203, 3.813, 5.428], [2.893, 0.395, 4.138], [1.863, 8.816, 3.056], [4.586, 5.977, 9.203], [8.894, 7.009, 6.658], [7.087, 9.582, 3.995], [2.52, 3.652, 2.38], [6.918, 10.01, 1.245], [4.269, 5.582, 6.466], [1.814, 10.231, 0.399], [7.516, 0.711, 7.02], [10.32, 10.365, 9.857], [1.792, 9.94, 8.349], [9.201, 0.765, 1.099], [10.683, 8.161, 0.654], [4.507, 9.602, 3.333], [10.064, 1.673, 7.285], [4.832, 2.466, 10.16], [2.812, 3.227, 5.292], [6.713, 6.242, 5.497], [1.682, 6.349, 6.788]], "Zr": [[2.942, 5.712, 1.855], [0.571, 0.008, 6.838], [3.578, 0.201, 7.95]]}}, "run_times": ["melt and quench on the learned potential PET-MAD-S 1.6 (with VASP's single points, to correct its pressure), 6 runs (99 to 102 atoms): 4,511 to 11,096 s each on 4 vCPUs (AMD EPYC).", "r²SCAN+rVV10 relaxation in VASP, 6 runs (99 to 102 atoms): 331 to 805 s each on 16 vCPUs (AMD EPYC).", "r²SCAN response to a field in VASP, 4 runs (99 to 102 atoms): 1,334 to 2,239 s each on 16 vCPUs (AMD EPYC).", "r²SCAN+rVV10 force constants in VASP, 4 runs (99 to 102 atoms): 459 to 831 s each on 16 vCPUs (AMD EPYC).", "r²SCAN+rVV10 elastic constants in VASP, 6 runs (99 to 102 atoms): 819 to 1,478 s each on 16 vCPUs (AMD EPYC, Intel Xeon).", "HSE06 levels in VASP, 4 runs (99 to 102 atoms): 217 to 342 s each on 16 vCPUs (AMD EPYC, Intel Xeon).", "r²SCAN optical spectrum in VASP, 4 runs (99 to 102 atoms): 804 to 1,076 s each on 16 vCPUs (AMD EPYC, Intel Xeon)."]}